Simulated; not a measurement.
{"formula": "HfVPd6", "space_group": "P4/mmm", "property": "Bader charges", "method": {"name": "r²SCAN, with Bader's analysis of the density", "program": "our DFT code", "known_error": "In our tests on over 100 crystals, our DFT code's and VASP's mean charges of an element differed by 0.01 e in the median, and by about 0.3 e at most, in perchlorates, where our DFT code's match a calculation with all the electrons."}, "notes": ["Sites are numbered by element in the order of the structure's list, and are given only where an element's atoms differ by 0.05 e or more.", "A Bader charge is not an oxidation state: in a salt it's usually smaller, and in an alloy it also counts how the atoms share the space.", "Our own script averages the atoms' charges, and gives any maximum of the density on a bond between two like atoms of a non-metal or metalloid to those atoms.", "Electrons between the atoms, as in an electride, count as an atom's unless the density has a maximum there.", "The values leave out spin–orbit coupling.", "The remaining notes are on the crystal's structure and ground state.", "r²SCAN can give a metal moments that are too large, or that the real one lacks, and can choose the wrong order."], "values": {"mean_charges_e": {"Hf": 1.84, "V": 1.26, "Pd": -0.52}, "charges_of_unlike_sites_e": {"Pd1": -0.59, "Pd2": -0.44, "Pd3": -0.52}, "mean_basin_volumes_Å3": {"Hf": 12.3, "V": 10.5, "Pd": 16.5}}, "structure": {"cell": {"a": 3.94, "c": 7.851}, "sites": [["Hf", "1a", 0, 0, 0], ["V", "1b", 0, 0, 0.5], ["Pd", "1c", 0.5, 0.5, 0], ["Pd", "1d", 0.5, 0.5, 0.5], ["Pd", "4i", 0, 0.5, 0.2543]], "relaxed_in": "r²SCAN", "starting_structure": "a calculated one from the Alexandria database"}, "ground_state": {"method": "r²SCAN", "program": "our DFT code", "energy_above_hull_meV_per_atom": 3, "magnetic_order": "ferromagnetic"}, "run_times": {"this_property": ["Our DFT code, r²SCAN single point with Bader charges, with its SCF unconverged (8 atoms, 784 k-points, spin-polarised): 4.1 min on 4 vCPUs (AMD EPYC).", "Our DFT code, r²SCAN single point with Bader charges (8 atoms, 784 k-points, spin-polarised): 94 s on 16 vCPUs (AMD EPYC).", "Together these used 42 vCPU-minutes."]}}